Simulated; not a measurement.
{"step": "SiCl4* → SiCl3* + Cl*", "face": "PtSi(011)", "about": "Part of a network of reactions for the thermal atomic layer deposition of PtSi on itself. The slab was cut from the crystal at rev-vdW-DF2's lattice (a = 5.657, b = 3.626, c = 5.967 Å), and is 8.2 Å thick, with its lowest 50% of atoms held and Si outermost. In rev-vdW-DF2 it had the lowest surface energy of 37 endings of 9 low-index faces that aren't polar, each in its smallest cell, at chemical potentials midway between those of the film's equilibria with its two neighbouring solids. In rev-vdW-DF2's tests of this slab with Cl, CO and an adatom, a finer k-mesh than the energies' moved an energy of adsorption by up to 0.02 eV (1.4%), and more held layers by 0.11 eV (9.7%), where the percentages are of those energies' mean size.", "method": "Plane-wave PAW DFT in our DFT code. rev-vdW-DF2 made the structures and vibrations, from starts that learned potentials proposed, and r²SCAN+rVV10, optB88-vdW and RPBE are single points on those structures. optB88-vdW is close kin to rev-vdW-DF2, so their agreement shows little, and RPBE has no dispersion, so it binds large fragments too weakly. A star marks what is adsorbed. Each fragment is alone in its cell on a clean face, where a film that grows is crowded and rough. Energies are electronic, with no zero-point energy unless they say so. The slab is Pt48Si48, with its lowest 48 atoms held, in a cell of 1.58 nm² by 27.5 Å, with a dipole correction. Its k-mesh is 2×2 shifted for structures and 2×2 shifted for energies, which are extrapolated from a Gaussian smearing of 0.2 eV. Each energy had a search for lower electronic states. rev-vdW-DF2's also tested for a magnet, and the other methods have spin only where it found one. Wavenumbers are with the slab held still, so by the reduced mass the stretch of a bond to one of its atoms is too low, by up to about half where that atom is much the lighter. Reactants and products are each at their lowest found, and apart, from runs that aren't among those timed here. For a metal complex that any cycle doses, a whole silane, H2, O2, O3 and N2O, that is only among the forms in which it lands from the gas. Free molecules and solids were relaxed in rev-vdW-DF2 too, in cells and meshes of their own, and each method has one cutoff for them and the slab. Atoms count as bonded within 1.22 times the sum of their covalent radii plus 0.1 Å, and hollows of different stacking aren't told apart.", "search": "The learned potential PET-MAD began 18 scans and 40 guesses with the bonds half made, and refined the lowest, which it also tried at 24 other places. Another learned potential climbed from 32 copies of the lowest tops. DFT tried 3 of the lowest paths, and a lower one may exist. Moves between sites and conformers are taken to be faster than the step. One calculator jumped between all these structures, which is the likely cause of any warning on its trajectory's energy.", "known_errors": ["Against 15 barriers of small molecules on Ru, Rh, Ir and NiAl, derived from measurements (three are those of functionals that match molecular beams, one of them RPBE), the mean absolute error was 0.41 eV (46% of the mean size) in rev-vdW-DF2, 0.50 (55%) in r²SCAN+rVV10, 0.35 (39%) in optB88-vdW and 0.16 (18%) in RPBE. On average rev-vdW-DF2 put the 7 from the gas 0.56 eV (77%) too low, the 5 splittings on the surface 0.29 eV (31%) too low and the 3 recombinations 0.28 eV (22%) too high. In rev-vdW-DF2, 29 differences between them of over 0.2 eV (0.87 on average) were 58% off, and 86% had the right sign. So rev-vdW-DF2 missed our pass mark (0.2 eV and 25%, with differences under 50% off and 85% right in sign). RPBE met it. Trends between faces are barely tested. No measured case had a halogen, a precursor or a large ligand, or was on Mo or a silicide.", "A random 162 steps were searched again on PET-MAD alone, about three times as hard and from another seed. In rev-vdW-DF2 its top was over 0.1 eV lower (about 14% of a typical barrier) in 24, and that much higher in 11. Only 10 of the lower ones were converged saddles that lead to the products, and those were at most 0.5 eV lower.", "As a test of the program alone, VASP made r²SCAN+rVV10 single points on the same structures for 1099 steps of smaller fragments without spin. Its barriers differed from our DFT code's by a mean 0.004 eV (0.6% of their mean size), and by at most 0.03."], "outcome": "The top is a saddle that was converged on DFT's forces, with a negative curvature along its mode. DFT relaxations from its two sides gave the structures before and after it. Those could stop at 0.05 eV/Å, so either may be a shelf and no true minimum.", "top_above_the_reactants_eV": {"rev-vdW-DF2": 0.52, "r²SCAN+rVV10": 0.56, "optB88-vdW": 0.54, "RPBE": 0.79, "range": "0.27 eV, 45% of their mean size (0.04 eV without RPBE)"}, "top_above_the_free_molecule_eV": {"rev-vdW-DF2": 0.13, "r²SCAN+rVV10": 0.12, "optB88-vdW": 0.04, "RPBE": 1.03, "range": "0.99 eV, 300% of their mean size (0.09 eV without RPBE)", "signs": "agree"}, "reaction_energy_eV": {"rev-vdW-DF2": -1.49, "r²SCAN+rVV10": -1.73, "optB88-vdW": -1.45, "RPBE": -1.35, "range": "0.38 eV, 25% of their mean size (0.28 eV without RPBE)", "signs": "agree"}, "rates": {"about": "By transition-state theory, at kT/h over the highest in free energy of the top and the two sides, with no tunnelling, diffusion or count of equivalent paths. Where two fragments meet, a constant is per site, and is to be multiplied by both coverages. The adsorbate's atoms vibrate harmonically on a rigid slab, with imaginary modes and those under 50 cm⁻¹ raised to that, which understates the entropy of what is loosely bound.", "°C": [200, 300, 400], "forward": {"rev-vdW-DF2_zero_point_change_to_the_top_eV": -0.03, "rev-vdW-DF2_prefactor_over_the_top_at_300_°C_per_s": "1.5e+12", "log10_rate_constant_per_s": {"rev-vdW-DF2": [6.9, 7.8, 8.5], "r²SCAN+rVV10": [6.5, 7.5, 8.2], "optB88-vdW": [6.6, 7.6, 8.3], "RPBE": [4.0, 5.5, 6.5], "range": [2.9, 2.3, 2.0], "range_without_RPBE": [0.4, 0.3, 0.3]}}, "backward": {"rev-vdW-DF2_zero_point_change_to_the_top_eV": -0.01, "rev-vdW-DF2_prefactor_over_the_top_at_300_°C_per_s": "2.7e+12", "log10_rate_constant_per_s": {"rev-vdW-DF2": [-8.9, -5.1, -2.5], "r²SCAN+rVV10": [-11.8, -7.5, -4.5], "optB88-vdW": [-8.7, -5.0, -2.4], "RPBE": [-10.2, -6.2, -3.4], "range": [3.1, 2.5, 2.1], "range_without_RPBE": [3.1, 2.5, 2.1]}}, "from_the_gas": {"about": "Of an ideal gas that is trapped at every collision, and then either leaves or takes this step, on 15 sites a nm².", "collisions_per_site_and_s_at_10_Pa": [6200.0, 5600.0, 5200.0], "log10_chance_per_collision": {"rev-vdW-DF2": [-5.3, -4.9, -4.5], "r²SCAN+rVV10": [-5.1, -4.7, -4.4], "optB88-vdW": [-4.3, -4.0, -3.8], "RPBE": [-14.8, -12.7, -11.2], "range": [10.5, 8.7, 7.4], "range_without_RPBE": [1.0, 0.9, 0.7]}}}, "in_rev-vdW-DF2": {"apart": {"SiCl4*": "no bond to the slab", "Cl*": "Cl to 1 Si", "SiCl3*": "Si to 1 Si"}, "along_the_path": {"before": {"eV_against_the_top_on_the_structures_mesh": -0.51, "parting_Si2–Cl3_Å": 2.04, "bonded": "no bond to the slab"}, "top": {"eV_against_the_top_on_the_structures_mesh": 0.0, "parting_Si2–Cl3_Å": 2.13, "bonded": "Si to 1 Si"}, "after": {"eV_against_the_top_on_the_structures_mesh": -2.0, "parting_Si2–Cl3_Å": 4.15, "bonded": "Si to 1 Si; Cl to 1 Si"}}, "at_the_top": {"bonds_to_the_slab_Å": {"Si2–Si(s)": [2.66]}, "own_bonds_Å": {"Cl1–Si2": 2.1, "Si2–Cl3": 2.13, "Si2–Cl4": 2.1, "Si2–Cl5": 2.1}, "bader_charge_e": -0.28, "bader_charges_e": {"Cl1": -0.71, "Si2": 2.55, "Cl3": -0.69, "Cl4": -0.71, "Cl5": -0.72}, "work_function_eV": {"clean": 5.07, "with_it": 5.71}, "largest_move_of_a_slab_atom_Å": 0.1, "wavenumbers_cm-1": "56i 18 23 27 62 64 130 138 180 214 217 319 455 482 516", "structure_Å": "Cl1 0.00 0.00 2.70; Si2 -1.52 1.45 2.68; Cl3 -3.47 0.86 2.05; Cl4 -1.00 3.48 2.62; Cl5 -1.97 1.37 4.73; Si(s) -0.95 1.44 0.08"}}, "notes": ["SiCl4* is taken as it lands from the gas, with no full bond from its Si to the slab. A form with one may be much lower, and may be the one in which it lands on another face.", "In RPBE the reactant lies above the free molecule at this structure, so that method's rates here mean little."], "run_times": ["a search for a fragment's poses with the learned potential PET-MAD (101 atoms): 627 s on 16 vCPUs (Intel Xeon).", "a search for a step's saddles with the learned potential PET-MAD (101 atoms): 2,055 s on 16 vCPUs (AMD EPYC).", "rev-vdW-DF2 search for a saddle and its ends in our DFT code, with the learned potential PET-MAD choosing the steps, 2 runs (101 atoms): 807 to 930 s each on 16 vCPUs (AMD EPYC).", "rev-vdW-DF2 relaxation of a slab in our DFT code (96 atoms): 43 s on 16 vCPUs (AMD EPYC).", "rev-vdW-DF2 single point on a slab in our DFT code, with a search for lower electronic states, 3 runs (96 to 101 atoms): 36 to 480 s each on 16 vCPUs (AMD EPYC, Intel Xeon).", "r²SCAN+rVV10 single point on a slab in our DFT code, with a search for lower electronic states, 2 runs (96 to 101 atoms): 139 to 240 s each on 16 vCPUs (AMD EPYC, Intel Xeon).", "optB88-vdW single point on a slab in our DFT code, with a search for lower electronic states, 2 runs (96 to 101 atoms): 39 to 43 s each on 16 vCPUs (AMD EPYC).", "RPBE single point on a slab in our DFT code, with a search for lower electronic states, 2 runs (96 to 101 atoms): 25 to 31 s each on 16 vCPUs (AMD EPYC).", "searches for saddles and their ends with a learned potential, and not DFT (101 atoms): 18 s on one shared H100.", "rev-vdW-DF2 force constants of an adsorbate by finite differences in our DFT code (101 atoms): 732 s on 16 vCPUs (AMD EPYC)."]}